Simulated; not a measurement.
{"material": "amorphous SiO₂/largely crystalline HfO₂ with an oxide layer of 75% Sm and 25% Ti", "family": "dipole layers between amorphous silica and largely crystalline hafnia", "design": {"dopant": "Ti", "codopant": "Sm", "share": 75}, "added_cations_1e14_per_cm2": {"Sm": 5.44, "Ti": 1.81}, "method": "Learned potentials made this structure. NEP89 quenched the two films, and PET-MAD relaxed them, and then, with every mass set to 25 u, melted the middle of the stack at 5000 K, held it at 3200 K for 4.5 ps, cooled it to 1400 K in 9 ps and then to 100 K, and relaxed it. r²SCAN in our DFT code at 500 eV (PAW, Γ point, dipole correction) then relaxed it for up to 12 steps, towards 0.12 eV/Å. Atoms tagged 0 stayed where the potentials put them, and those tagged 2 moved as one body. The undoped stacks' and crystalline oxides' values were calculated beforehand in our DFT code, with the same PAW files. A threshold shift is the vacuum step of a blank, which is the same stack with a layer of HfO₂, less this stack's. The learned potential is poor for open 4f shells, so it melted Y in place of Sm, and only the DFT relaxation tells the two apart. There Sm is trivalent, with its 4f electrons held in the core, so their levels are left out of the gap.", "check_against_measurements": "This method missed its check: for six elements, differences between mean shifts were 0.32 V off, where 0.25 was allowed and predicting no change gives 0.44. That supports a large change's direction, and not its size. The other quantities are unchecked. No measured shift was compared for Sm. Measured with Ti alone, in other stacks: about +0.25 V for 1 nm of its oxide (Maeng et al., Applied Physics Letters 96, 082905, 2010).", "limits": "There is no silicon channel, gate metal or fixed charge, and the layer was put at the interface by hand. The potentials have no explicit long-range electrostatics. PET-MAD's energies favour large dipoles more than r²SCAN's do, so it probably exaggerates differences between layers. The slab's free faces can set its gap. The melt's height is fixed by an assumed volume for each oxide, which the added thickness mostly repeats.", "note": "This is one small glass. Its step scatters from glass to glass by 0.6 to 1.2 V, depending on the layer, so only the mean of many is a prediction. A state's shares are as our DFT code divides it among the atoms, and another division would give other shares.", "caution": "Some of these results are doubtful; see the notes after them.", "zero_of_the_shifts": "The blank only adds HfO₂ to HfO₂, which should shift nothing, yet its vacuum step lies 0.26 ± 0.05 V from that of the stack with no layer, for an unknown cause. So the zero of these shifts is unsure by about that much, and those from the blank were mostly more negative than the measured ones.", "threshold_shift_of_all_cells_V": {"mean": -0.375, "standard_error": 0.073, "cells": 128, "mean_from_the_stack_with_no_layer": -0.11}, "r2SCAN": {"vacuum_step_hafnia_less_silica_eV": -0.067, "slab_gap_eV": 3.901, "highest_filled_state_shares": {"O": 0.95, "Si": 0.0, "Hf": 0.04, "Sm": 0.0, "Ti": 0.0}, "lowest_empty_state_shares": {"O": 0.2, "Si": 0.01, "Hf": 0.04, "Sm": 0.01, "Ti": 0.75}, "threshold_shift_V": -1.577, "largest_force_left_eV_per_angstrom": 0.483, "dopants": {"Sm": {"effective_coordination_number": 5.5, "oxygen_bond_angstrom": 2.352, "share_of_its_oxygens_on_Si": 0.33, "share_of_its_oxygens_on_Hf": 0.73}, "Ti": {"effective_coordination_number": 3.61, "oxygen_bond_angstrom": 1.812, "share_of_its_oxygens_on_Si": 0.12, "share_of_its_oxygens_on_Hf": 0.75}}, "Si_O_Si_bridges": 42, "oxygens_on_one_Si": 11, "O_O_bonds": 0}, "structure_from_the_learned_potentials": {"cell_angstrom": [10.5, 10.5, 29.0], "elements": "O Si Si O O Si Si O O Si O O Si O O O O O Si O O O O O O O O O Si O O Si O O O Si Si O O O Si O O O Si O O Si O O Si Si Si O Si O O O O Si O O Si Si Si O Si Si O O O O O O Hf O Hf Hf O O O O Hf Hf O Hf O O O O O O Hf Hf O O Hf Hf O O Hf O O Hf Hf O O O O Hf Hf O O Hf O O Hf O O O O O Hf O O Hf O Hf O Hf O O O O Hf O O O Hf O O O O Hf Sm O O Sm Ti Sm O Sm Ti O Sm O O O O O O O O Sm O", "tags": "011101000001011010001111010101010000000011110111101000111001010111011001112211222121221112221211221122122221111211211122121212111222221211221121111111111111111111111", "positions_angstrom": [[0.079, 10.281, 7.54], [9.817, 0.577, 13.466], [5.781, 6.132, 9.933], [1.214, 3.555, 9.697], [1.404, 2.57, 7.337], [6.07, 3.691, 8.606], [5.028, 10.358, 6.905], [2.867, 2.865, 5.226], [10.083, 4.404, 7.56], [9.795, 4.608, 5.949], [2.537, 8.238, 8.309], [5.308, 2.729, 9.539], [1.362, 2.436, 5.715], [8.414, 7.406, 10.812], [4.738, 0.789, 10.904], [9.0, 10.304, 5.381], [6.353, 7.497, 9.235], [5.268, 10.115, 8.484], [1.043, 3.939, 8.136], [8.203, 4.44, 5.598], [8.615, 9.123, 8.895], [5.833, 6.083, 11.485], [1.837, 1.028, 10.415], [0.726, 9.166, 9.927], [4.459, 1.349, 6.601], [10.469, 10.402, 12.147], [0.972, 0.906, 5.325], [4.247, 8.864, 10.89], [0.024, 10.211, 5.903], [1.072, 2.63, 12.278], [4.045, 9.175, 6.372], [4.878, 2.37, 11.097], [6.815, 3.069, 7.381], [0.403, 8.743, 5.382], [2.076, 5.134, 7.742], [9.358, 0.05, 8.593], [3.682, 5.298, 7.964], [0.218, 3.483, 5.188], [10.279, 6.094, 5.499], [7.656, 1.917, 5.262], [3.592, 8.745, 12.412], [1.493, 5.159, 12.374], [3.22, 9.937, 15.839], [3.38, 3.062, 11.275], [0.621, 7.326, 6.122], [4.298, 5.49, 9.439], [3.811, 2.338, 14.028], [5.212, 9.954, 10.153], [6.747, 9.626, 10.602], [2.228, 7.192, 5.911], [8.826, 6.838, 12.286], [4.264, 2.882, 6.073], [7.805, 0.562, 6.127], [8.265, 0.832, 7.672], [0.539, 0.09, 10.663], [5.934, 2.827, 12.156], [6.737, 5.012, 9.117], [6.435, 10.212, 6.122], [4.238, 3.925, 7.33], [1.276, 6.644, 11.786], [4.31, 6.599, 7.21], [1.176, 6.667, 10.12], [3.308, 7.849, 6.92], [1.827, 2.596, 10.885], [1.115, 7.864, 9.021], [9.815, 0.863, 9.874], [7.058, 3.302, 5.81], [7.565, 8.407, 9.896], [10.397, 7.23, 12.429], [5.545, 3.432, 5.193], [0.199, 7.421, 7.706], [8.881, 1.905, 13.329], [2.955, 4.328, 16.969], [7.748, 5.365, 17.641], [4.301, 3.779, 22.286], [0.419, 3.781, 23.76], [5.778, 8.969, 19.666], [3.283, 4.776, 18.839], [5.717, 5.534, 21.803], [3.187, 5.528, 21.998], [2.861, 0.277, 23.809], [7.286, 2.049, 16.299], [6.965, 2.028, 23.386], [0.278, 5.574, 19.678], [8.438, 5.529, 21.998], [6.966, 9.027, 23.387], [6.533, 4.224, 14.824], [9.662, 0.275, 20.123], [9.995, 7.366, 20.085], [8.11, 7.277, 23.81], [5.67, 3.782, 23.758], [5.714, 2.031, 21.801], [4.887, 8.885, 15.444], [1.716, 9.026, 23.388], [8.238, 9.693, 16.872], [6.807, 3.694, 19.372], [1.716, 5.527, 23.389], [4.302, 7.279, 22.287], [0.17, 5.217, 17.682], [1.682, 0.414, 19.573], [1.716, 2.028, 23.386], [0.42, 0.281, 23.76], [9.82, 3.8, 20.212], [9.553, 3.778, 22.286], [9.552, 7.28, 22.287], [0.419, 7.283, 23.762], [0.465, 2.032, 21.803], [9.071, 9.976, 14.382], [5.147, 9.397, 17.646], [2.589, 0.894, 14.567], [6.359, 5.801, 19.64], [3.188, 9.028, 21.998], [5.025, 1.853, 17.828], [8.076, 8.401, 15.227], [8.111, 0.277, 23.809], [1.701, 3.404, 19.014], [6.688, 0.415, 17.183], [10.237, 2.084, 17.732], [2.86, 7.275, 23.811], [3.187, 2.03, 21.997], [3.971, 5.182, 13.838], [8.438, 9.029, 21.998], [1.176, 3.468, 16.727], [2.862, 3.778, 23.812], [2.092, 6.198, 19.454], [9.551, 0.279, 22.285], [4.483, 0.23, 20.128], [5.762, 2.066, 19.738], [6.903, 0.39, 19.198], [4.301, 0.279, 22.285], [5.669, 0.283, 23.759], [0.467, 5.533, 21.804], [8.438, 2.03, 21.996], [5.669, 7.282, 23.762], [0.353, 9.296, 19.64], [0.466, 9.032, 21.802], [0.627, 9.33, 17.72], [4.724, 7.294, 20.167], [6.966, 5.527, 23.388], [5.716, 9.032, 21.804], [7.182, 7.585, 19.463], [4.303, 3.62, 20.178], [8.112, 3.777, 23.811], [0.344, 2.059, 19.641], [6.007, 6.014, 13.618], [4.627, 8.154, 13.553], [6.296, 7.454, 15.558], [10.162, 3.905, 13.404], [2.88, 3.953, 13.427], [6.199, 3.929, 16.959], [9.713, 4.032, 15.604], [3.246, 0.385, 18.011], [9.207, 5.452, 16.616], [2.438, 7.65, 12.222], [6.718, 2.224, 14.085], [9.338, 7.048, 15.758], [6.116, 10.342, 15.148], [8.653, 5.262, 12.559], [0.556, 0.928, 14.484], [1.575, 3.743, 14.711], [3.021, 10.122, 13.045], [2.042, 1.591, 16.535], [7.844, 7.582, 13.351], [10.178, 0.283, 16.525], [5.089, 5.495, 18.188]]}, "structure_after_r2SCAN": {"cell_angstrom": [10.5, 10.5, 29.0], "elements": "O Si Si O O Si Si O O Si O O Si O O O O O Si O O O O O O O O O Si O O Si O O O Si Si O O O Si O O O Si O O Si O O Si Si Si O Si O O O O Si O O Si Si Si O Si Si O O O O O O Hf O Hf Hf O O O O Hf Hf O Hf O O O O O O Hf Hf O O Hf Hf O O Hf O O Hf Hf O O O O Hf Hf O O Hf O O Hf O O O O O Hf O O Hf O Hf O Hf O O O O Hf O O O Hf O O O O Hf Sm O O Sm Ti Sm O Sm Ti O Sm O O O O O O O O Sm O", "tags": "011101000001011010001111010101010000000011110111101000111001010111011001112211222121221112221211221122122221111211211122121212111222221211221121111111111111111111111", "positions_angstrom": [[0.079, 10.281, 7.54], [9.83, 0.603, 13.377], [5.803, 6.141, 9.904], [1.192, 3.545, 9.688], [1.404, 2.57, 7.337], [6.071, 3.673, 8.614], [5.028, 10.358, 6.905], [2.867, 2.865, 5.226], [10.083, 4.404, 7.56], [9.795, 4.608, 5.949], [2.537, 8.238, 8.309], [5.268, 2.659, 9.457], [1.362, 2.436, 5.715], [8.479, 7.386, 10.715], [4.896, 0.796, 10.986], [9.0, 10.304, 5.381], [6.397, 7.455, 9.123], [5.268, 10.115, 8.484], [1.043, 3.939, 8.136], [8.203, 4.44, 5.598], [8.608, 9.119, 8.834], [5.818, 6.235, 11.445], [1.852, 1.008, 10.345], [0.71, 9.146, 9.899], [4.459, 1.349, 6.601], [10.486, 10.35, 12.106], [0.972, 0.906, 5.325], [4.23, 8.902, 10.855], [0.024, 10.211, 5.903], [1.074, 2.594, 12.229], [4.045, 9.175, 6.372], [4.894, 2.394, 11.051], [6.815, 3.069, 7.381], [0.403, 8.743, 5.382], [2.076, 5.134, 7.742], [9.358, 0.05, 8.593], [3.682, 5.298, 7.964], [0.218, 3.483, 5.188], [10.279, 6.094, 5.499], [7.656, 1.917, 5.262], [3.585, 8.768, 12.39], [1.574, 5.109, 12.282], [3.347, 10.056, 15.745], [3.38, 3.041, 11.186], [0.621, 7.326, 6.122], [4.324, 5.476, 9.423], [3.858, 2.311, 13.866], [5.242, 9.958, 10.158], [6.766, 9.56, 10.574], [2.228, 7.192, 5.911], [8.853, 6.865, 12.213], [4.264, 2.882, 6.073], [7.805, 0.562, 6.127], [8.265, 0.832, 7.672], [0.562, 0.071, 10.638], [5.938, 3.003, 12.037], [6.76, 4.947, 9.197], [6.435, 10.212, 6.122], [4.238, 3.925, 7.33], [1.342, 6.604, 11.74], [4.31, 6.599, 7.21], [1.218, 6.642, 10.083], [3.308, 7.849, 6.92], [1.827, 2.568, 10.844], [1.121, 7.852, 9.012], [9.825, 0.855, 9.871], [7.058, 3.302, 5.81], [7.581, 8.368, 9.827], [10.445, 7.133, 12.375], [5.545, 3.432, 5.193], [0.199, 7.421, 7.706], [8.891, 1.911, 13.147], [3.155, 4.46, 16.806], [8.214, 5.673, 17.7], [4.736, 3.93, 22.287], [0.854, 3.933, 23.761], [6.082, 9.098, 19.666], [3.74, 4.627, 18.646], [6.152, 5.685, 21.804], [3.622, 5.68, 21.999], [3.296, 0.429, 23.81], [7.837, 1.875, 16.243], [7.4, 2.179, 23.387], [0.74, 5.725, 19.692], [8.874, 5.681, 21.999], [7.401, 9.179, 23.387], [6.708, 4.081, 14.794], [10.012, 0.487, 20.124], [10.434, 7.498, 20.079], [8.546, 7.429, 23.811], [6.105, 3.933, 23.759], [6.149, 2.183, 21.802], [4.982, 8.942, 15.461], [2.151, 9.178, 23.389], [8.316, 9.611, 16.827], [7.296, 3.822, 19.431], [2.151, 5.679, 23.39], [4.738, 7.431, 22.288], [0.621, 5.366, 17.69], [2.03, 0.402, 19.621], [2.151, 2.18, 23.387], [0.855, 0.433, 23.76], [10.405, 3.943, 20.184], [9.988, 3.93, 22.287], [9.987, 7.432, 22.287], [0.854, 7.435, 23.763], [0.9, 2.184, 21.804], [9.025, 10.062, 14.294], [5.321, 9.493, 17.641], [2.592, 0.918, 14.446], [6.667, 5.934, 19.618], [3.623, 9.179, 21.999], [5.485, 2.065, 17.781], [8.217, 8.426, 15.161], [8.546, 0.429, 23.81], [2.388, 3.003, 18.764], [6.859, 0.427, 17.137], [10.504, 2.339, 17.82], [3.296, 7.427, 23.812], [3.622, 2.182, 21.998], [4.035, 5.177, 13.775], [8.873, 9.181, 21.999], [1.422, 3.572, 16.662], [3.297, 3.929, 23.813], [2.612, 5.981, 19.433], [9.986, 0.431, 22.286], [4.9, 0.426, 20.144], [6.205, 2.193, 19.754], [7.246, 0.459, 19.115], [4.736, 0.431, 22.286], [6.104, 0.434, 23.76], [0.902, 5.685, 21.805], [8.873, 2.181, 21.997], [6.104, 7.434, 23.763], [0.621, 9.443, 19.604], [0.901, 9.184, 21.803], [0.692, 9.517, 17.69], [5.078, 7.404, 20.145], [7.401, 5.679, 23.389], [6.151, 9.183, 21.804], [7.493, 7.722, 19.451], [4.77, 3.713, 20.166], [8.547, 3.929, 23.812], [0.774, 2.143, 19.641], [6.161, 5.953, 13.614], [4.637, 8.297, 13.555], [6.424, 7.519, 15.494], [10.12, 3.93, 13.394], [2.934, 3.97, 13.348], [7.021, 3.901, 16.98], [9.806, 4.224, 15.701], [3.478, 0.72, 17.972], [9.652, 5.754, 16.67], [2.495, 7.603, 12.197], [6.661, 2.077, 13.965], [9.644, 7.204, 15.573], [6.138, 10.454, 15.124], [8.547, 5.314, 12.53], [0.553, 1.001, 14.385], [1.641, 3.773, 14.635], [2.905, 10.136, 12.912], [2.116, 1.669, 16.337], [7.927, 7.683, 13.261], [10.14, 0.538, 16.501], [5.518, 5.439, 18.098]]}, "notes_on_the_results": {"known_limit": "Where our DFT code holds a lanthanide's 4f shell in the core, it uses pslibrary's PAW files with an added f projector. That projector was set by agreement with VASP, so a repeat in VASP isn't wholly independent. "}, "run_times": ["melt and quench of 2 cells with the learned potential PET-MAD, 64 runs (165 atoms): 2,816 to 5,030 s each on 4 vCPUs (AMD EPYC, Intel Xeon).", "r²SCAN relaxation in our DFT code, 128 runs (165 atoms): 167 to 1,316 s each on 16 vCPUs (AMD EPYC, Intel Xeon).", "HSE06 single point in our DFT code, 4 runs (165 atoms): 504 to 948 s each on 16 vCPUs (AMD EPYC, Intel Xeon)."]}